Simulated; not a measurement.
{"formula": "Ga2Te2S", "space_group": "Imm2", "property": "dielectric response", "method": {"name": "r²SCAN perturbation theory for the field, and r²SCAN+rVV10 finite displacements for the vibrations, at 0 K", "program": "dft", "known_error": "In our tests against measurements, in r²SCAN, electronic permittivities of main-group and closed-shell compounds were typically 4% too high (65 crystals), and static ones under 20 were 4% off (85, mostly measured at room temperature)."}, "notes": ["The indices and the reflectance, at normal incidence, hold well below the gap and above the vibrations, and the polarisability is by Clausius and Mossotti's relation. A single permittivity is a mean over directions, and the single index and the reflectance follow from the mean electronic permittivity. The principal indices are listed lowest first, and the birefringence is their spread.", "Tensors have x along a and y in the plane of a and b, and a Born tensor is that of the atom at its site's listed position, with a row for each direction of the field.", "The listed frequencies are harmonic, at Γ and transverse, with each degenerate set given once. Stability away from Γ wasn't calculated.", "The static permittivity is for a cell that keeps its shape, so it leaves out any part from a piezoelectric strain.", "The values leave out spin–orbit coupling.", "The remaining notes are on the crystal's structure and ground state.", "The gap in r²SCAN+rVV10 is typically 20 to 30% too narrow, by our tests.", "With spin–orbit coupling a gap in r²SCAN+rVV10 is usually too narrow, so it needn't be nearer the real one than the gap without."], "values": {"static_permittivity": 11.3, "electronic_permittivity": 7.94, "ionic_permittivity": 3.41, "refractive_index": 2.82, "principal_refractive_indices": [2.69, 2.872, 2.888], "birefringence": 0.197, "reflectance_below_the_gap": 0.227, "electronic_polarisability_Å3_per_formula_unit": 23.6, "static_permittivity_tensor": [[14.1, 0, 0], [0, 10.3, 0], [0, 0, 9.66]], "electronic_permittivity_tensor": [[8.34, 0, 0], [0, 8.25, 0], [0, 0, 7.24]], "born_charges_e": [{"site": "Ga", "mean": 2.63, "tensor": [[2.82, 0, 0], [0, 2.73, -0.63], [0, 0.75, 2.35]]}, {"site": "Te", "mean": -1.54, "tensor": [[-2.23, 0, 0], [0, -1.01, -0.67], [0, -0.35, -1.37]]}, {"site": "S", "mean": -2.19, "tensor": [[-1.18, 0, 0], [0, -3.44, 0], [0, 0, -1.95]]}], "infrared_active_frequencies_cm-1": [86, 87, 107, 148, 176, 176, 202, 207, 351, 372], "permittivity_that_each_adds": [0.78, 0.01, 0.16, 0.06, 1.13, 0.08, 0.47, 0.15, 0.12, 0.45], "other_optical_frequencies_cm-1": [64, 175], "highest_polar_longitudinal_frequency_cm-1": 403}, "structure": {"cell": {"a": 4.109, "b": 11.98, "c": 5.752}, "sites": [["Ga", "4d", 0, 0.1501, 0], ["Te", "4d", 0, 0.3463, 0.2066], ["S", "2a", 0, 0, 0.2287]], "relaxed_in": "r²SCAN+rVV10", "starting_structure": "a calculated one, made by putting other elements into a structure from the Materials Project or the Crystallography Open Database and relaxing it with the learned potential PET-OMat"}, "ground_state": {"method": "r²SCAN+rVV10", "program": "dft", "energy_above_hull_meV_per_atom": 35, "magnetic_order": "none"}, "notes_on_the_results": {"notes": ["Of the 3.41 that the ions add to the mean permittivity, 1.13 comes from the vibration at 176 cm⁻¹ (kinetic energy 64% Ga and 36% Te), 0.78 from that at 86 cm⁻¹ (92% S) and 0.47 from that at 202 cm⁻¹ (60% Ga and 40% Te). The polar vibrations' mean frequency, weighted by what each adds and taken over inverse squares, is 137 cm⁻¹.", "The lowest optical vibration's kinetic energy is 55% Te and 45% Ga, and the highest one's 77% S and 23% Ga."]}, "run_times": {"this_property": ["r²SCAN+rVV10 finite-difference Γ-point phonons with their ground state (5 atoms, 120 k-points): 18 s on 16 vCPUs (AMD EPYC).", "r²SCAN DFPT permittivity and Born charges with their ground state (5 atoms, 120 k-points, 360-point k-mesh for the density and further k-points of its own for the field's response): 2.0 min on 4 vCPUs (Intel Xeon).", "Together these used 13 vCPU-minutes."]}}